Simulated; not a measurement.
{"formula": "La10Ga3Ge3", "space_group": "P-62m", "property": "magnetic ordering temperature, exchange couplings and magnons", "method": {"name": "r²SCAN linear response, with a classical Monte Carlo", "program": "The DFT code and UppASD 6.0.2"}, "notes": ["The spins are turned slightly, with all the electrons free to relax, and the energy is mapped on E = −Σ J e·e over pairs of unit vectors, so a positive J favours parallel spins.", "The response is on a k-mesh of 252 points, with 172 empty bands and a smearing of 0.1 eV.", "The Curie–Weiss temperature is much rougher than an ordering temperature, and can have the wrong sign where couplings compete.", "A coupling's neighbours are the number of such pairs that an atom of its first site has, on average.", "An element's sites are numbered as they come in the structure."], "caution": "Some of these results are doubtful; see the notes after them.", "values": {"curie_temperature_K": 7.5, "mean_field_temperature_K": 14, "curie_weiss_temperature_K": 14, "model_keeps_the_order": true, "magnon_bandwidth_meV": 41, "mean_spins_with_what_they_induce_μB": {"La2": 0.24}, "chief_couplings": [{"pair": "La2–La2", "distance_Å": 3.88, "neighbours": 2, "J_meV": 1.14}, {"pair": "La2–La2", "distance_Å": 7.18, "neighbours": 2, "J_meV": 0.14}, {"pair": "La2–La2", "distance_Å": 8.16, "neighbours": 4, "J_meV": 0.13}, {"pair": "La2–La2", "distance_Å": 8.97, "neighbours": 6, "J_meV": 0.05}]}, "structure": {"cell": {"a": 8.966, "c": 7.18}, "sites": [["La", "3f", 0.2416, 0, 0], ["La", "3g", 0.7501, 0, 0.5], ["La", "4h", "1/3", "2/3", 0.2493], ["Ga", "3f", 0.5958, 0, 0], ["Ge", "3g", 0.3936, 0, 0.5]], "relaxed_in": "r²SCAN", "starting_structure": "a calculated one from the Alexandria database"}, "ground_state": {"method": "r²SCAN", "program": "dft", "energy_above_hull_meV_per_atom": 56, "magnetic_order": "ferromagnetic", "kind_of_order_is_decided_in_this_method": false}, "notes_on_the_results": {"notes": ["No d or f shell in it has a moment of over 0.25 μB, so the model takes the atoms with the largest moments for its spins. Such moments needn't act as rigid spins, so its temperatures may be far off.", "In this calculation it is a metal.", "All of one atom's couplings add up to: La2 +3.52 meV. The model fades them out between 7 and 14 Å, and each sum is of the faded ones, though the chief couplings are given whole.", "In the model this order is stable against every small turn, so no spiral, canting or other order lies lower.", "Moments this small change their size as they turn, which the model leaves out, so the temperatures may be wrong by a factor of two or more.", "The magnons are from linear spin-wave theory without anisotropy, and the stiffness D of ħω = Dq² is 106 meV Å², the geometric mean of three principal values that run from 80 to 190. That is an exchange stiffness A of 0.06 pJ/m. But the long waves depend too much on distant couplings for that to be given as a value. The higher magnons would be broadened by the electrons' spin flips. The model holds these small moments at a fixed size, so its magnons may be far off.", "The remaining notes are on the crystal's structure and ground state.", "The magnetic order is undecided, since a rougher run with opposed spins, which are slight within the atomic spheres, ended near or below parallel spins and wasn't followed up. DFT often gives a metal weak moments that the real one lacks, so this one's may not be real."]}, "run_times": {"this_property": ["r²SCAN single point (16 atoms, 36 k-points, spin-polarised, light settings): 69 s on 4 vCPUs (Intel Xeon).", "r²SCAN single point with exchange couplings (16 atoms, 252 k-points, spin-polarised): 18 min on 16 vCPUs (AMD EPYC).", "UppASD, classical Heisenberg Monte Carlo temperature scan with the model's ground state and spin waves (3 spins and 96 couplings per cell, supercells of some thousands of spins): 22 s on 16 vCPUs (AMD EPYC).", "Together these used 4.9 vCPU-hours."]}}